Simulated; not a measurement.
{"material": "amorphous Ge₂₆Si₁₈Se₃₇Te₁₉", "nominal_atomic_percent": {"Ge": 26.0, "Se": 37.0, "Si": 18.0, "Te": 19.0}, "how_its_cells_were_made": "A learned potential (a NEP) cooled 6 melts of about 100 atoms (starting temperature 1200 K) at 0.7 K/ps, under 0.3 GPa, and another, PET-MAD, annealed them. VASP, in r²SCAN+rVV10 without spin, then relaxed each glass's atoms and volume at 0 K. The melts were cooled under a load, which was chosen to bring six trial glasses near their measured densities. So fast a quench leaves more disorder than a real glass has, and the composition may really crystallise or unmix.", "cell": "Number 1 of 6. One cell's values scatter about the glass's.", "atoms_in_the_cell": {"Ge": 26, "Se": 37, "Si": 18, "Te": 19}, "structure": {"method": "A learned potential's quench, last relaxed in r²SCAN+rVV10 by our DFT code.", "cubic_cell_side_angstrom": 14.455, "positions_angstrom": {"Ge": [[8.4, 5.39, 3.89], [8.03, 10.8, 5.77], [6.29, 8.55, 0.14], [5.76, 1.73, 8.25], [12.61, 2.04, 10.66], [7.82, 2.68, 7.37], [5.9, 11.91, 4.96], [11.46, 8.1, 0.03], [7.26, 9.93, 1.99], [13.03, 9.74, 6.3], [0.48, 2.62, 10.24], [9.83, 9.69, 2.45], [3.65, 8.49, 6.5], [10.35, 5.44, 11.98], [8.45, 11.86, 13.7], [3.88, 0.46, 3.03], [3.84, 3.27, 8.28], [10.07, 0.89, 12.68], [10.69, 12.72, 9.97], [5.68, 14.24, 6.54], [8.28, 5.2, 7.46], [6.0, 7.84, 5.67], [8.3, 8.44, 6.61], [1.84, 9.32, 4.79], [12.65, 8.84, 3.33], [2.07, 1.62, 8.68]], "Se": [[1.68, 2.32, 12.27], [4.16, 4.97, 9.93], [6.54, 8.54, 9.41], [12.37, 7.15, 12.09], [9.17, 0.44, 1.99], [11.45, 10.66, 11.28], [3.19, 11.24, 0.87], [12.61, 0.46, 1.16], [2.15, 7.97, 1.81], [4.02, 14.2, 13.39], [10.65, 11.89, 0.19], [0.77, 10.71, 10.43], [5.72, 1.62, 10.69], [0.18, 9.4, 13.74], [2.4, 13.99, 9.83], [7.92, 3.18, 0.57], [0.22, 5.01, 10.07], [5.39, 11.6, 10.79], [12.51, 12.23, 8.21], [13.28, 8.55, 8.58], [2.77, 8.05, 8.77], [1.12, 5.63, 13.61], [3.56, 2.88, 3.45], [12.16, 14.36, 11.57], [0.7, 13.19, 13.14], [11.21, 0.99, 4.72], [0.92, 10.79, 6.69], [7.14, 5.19, 11.89], [14.26, 14.39, 5.9], [3.32, 14.06, 5.43], [13.02, 6.91, 1.58], [1.64, 0.07, 2.0], [14.32, 3.2, 3.95], [13.09, 3.32, 7.22], [11.3, 3.78, 2.08], [9.49, 6.62, 0.45], [4.57, 3.53, 13.52]], "Si": [[0.46, 7.43, 0.37], [6.26, 10.76, 8.83], [1.01, 9.44, 8.58], [1.3, 10.05, 1.22], [13.81, 5.37, 12.15], [5.37, 3.75, 11.39], [10.59, 14.19, 0.29], [2.2, 0.11, 12.05], [9.23, 4.7, 1.69], [5.99, 9.5, 11.41], [1.75, 1.02, 6.34], [2.35, 13.31, 0.26], [11.09, 1.51, 2.51], [13.18, 1.87, 5.43], [6.48, 4.65, 14.03], [11.4, 2.84, 8.74], [13.02, 10.65, 9.71], [1.93, 2.95, 4.99]], "Te": [[10.05, 4.4, 5.58], [8.21, 9.27, 12.76], [9.54, 7.75, 4.33], [5.95, 6.3, 1.39], [4.32, 8.41, 12.86], [2.5, 4.83, 6.61], [9.73, 1.09, 8.3], [6.66, 12.29, 1.07], [8.15, 13.71, 11.93], [10.6, 5.19, 9.2], [9.93, 11.67, 4.21], [8.25, 12.08, 8.12], [14.33, 7.5, 5.15], [6.02, 5.29, 5.02], [4.42, 11.04, 7.09], [5.21, 9.45, 3.6], [7.13, 1.51, 5.1], [14.07, 11.07, 2.75], [12.19, 3.49, 12.83]]}}, "density": {"method": "The volume that VASP's r²SCAN+rVV10 gave after the learned potential's quench.", "known_error": "It was about 4% under the measured density in 32 chalcogenide glasses and films.", "g_per_cm3": 4.26}, "thermal_conductivity": {"method": "Calculated by the harmonic theory of Allen and Feldman, in r²SCAN+rVV10 without spin, by our plane-wave PAW DFT code. That relaxed the cell's atoms again at its volume, to 0.003 eV/Å, and found its force constants by perturbation theory, at 300 eV and Γ. They were interpolated to 4×4×4 wavevectors, with the long-ranged forces of the Born charges. A mode's diffusivity sums its couplings to the others by the heat flux, and we gave that sum's delta function a Gaussian's standard deviation of 0.44 meV, which is four spacings of the lower half of the modes. The modes have Bose–Einstein statistics, and the structure is frozen at every temperature. Anharmonicity, the long free paths of sound waves, any electrons' heat and a film's interfaces are left out.", "known_error": "It usually reads low, and it failed its check on changes. For about 35 chalcogenide glasses and films at room temperature, it gave a median of about 0.75 of the measured value, and 0.6 to 1.15 for eight in ten. Most bulk selenides read about 0.7, as did Ge₂Sb₂Te₅, the best-measured film, while one laboratory's films and two Te-rich glasses mostly read high. It followed the changes among bulk Ge–Ga–Se glasses, but among like tellurides it did worse than assuming none. Other temperatures are unchecked, and many such glasses soften or crystallise below 600 K.", "at_300_k_w_per_m_k": 0.148, "along_x_y_and_z_at_300_k_w_per_m_k": [0.144, 0.124, 0.176], "by_temperature_w_per_m_k": {"100 K": 0.132, "150 K": 0.141, "200 K": 0.145, "250 K": 0.147, "300 K": 0.148, "400 K": 0.15, "500 K": 0.15, "600 K": 0.151}, "notes_on_the_results": {"cautions": ["It had an imaginary mode of 4.8 cm⁻¹ at Γ, and was pushed along that and relaxed again."]}}, "dielectric_response": {"method": "Perturbation theory in r²SCAN+rVV10 by our DFT code, on one shifted k-point, with the ions' part from the harmonic modes at Γ. One soft mode can dominate that part in a cell.", "known_error": "These weren't checked against measurements, and defect levels in a quenched cell's gap can inflate them. In 99 chalcogenide cells the electronic constant was a median 6% above that of a method in VASP, and the static one 9%. In this cell, the program warned that the k-points may be too few for this response.", "electronic_dielectric_constant": 8.64, "static_dielectric_constant": 14.0, "mean_born_charges_e": {"Ge": 1.52, "Se": -1.5, "Si": 2.27, "Te": -1.31}}, "run_times": ["r²SCAN+rVV10 relaxation, perturbation theory with a field and Allen–Feldman sums in our DFT code (100 atoms): 2,136 s on 16 vCPUs (AMD EPYC)."]}